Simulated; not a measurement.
{"formula": "Sr8ZnAl2", "space_group": "C2/m", "property": "magnetic ground state among collinear orders", "method": {"name": "r²SCAN", "program": "dft", "known_error": "On metals with no moment on V to Ni or in an f shell in our tests, it told rightly whether a magnet has a net moment or is an antiferromagnet in 4 of 7, gave moments to 7 of 18 that have no magnetic order, and made weak magnets' moments several times too large. Its competing phases and elements may have used any of our builds. Put on one zero, their energies agreed within 0.13 meV per atom in nine of ten, but about one magnetic run in fifty ended in another state."}, "notes": ["The moments are spins alone, and a site's is that within a sphere whose radius is about 0.4 of its atom's shortest bond.", "r²SCAN can give a metal moments that are too large, or that the real one lacks, and can choose the wrong order."], "caution": "Some of these results are doubtful; see the notes after them.", "structure": {"cell": {"a": 20.416, "b": 5.697, "c": 7.969, "beta": 108.66}, "sites": [["Sr", "4i", 0.0974, 0, 0.4419], ["Sr", "4i", 0.1654, 0, 0.9587], ["Sr", "4i", 0.2939, 0, 0.6915], ["Sr", "4i", 0.4698, 0, 0.2088], ["Zn", "2a", 0, 0, 0], ["Al", "4i", 0.3176, 0, 0.2969]], "relaxed_in": "r²SCAN", "starting_structure": "a calculated one from the Alexandria database"}, "values": {"magnetic_order": "antiferromagnetic", "kind_of_order_is_decided_in_this_method": false, "net_moment_μB_per_formula_unit": 0.0, "site_moments_μB": {"Zn": [0.16, -0.16], "Al": [0.04, -0.04]}, "list_of_orders": [{"order": "the ground state's order (spins opposed in all of the Zn–Zn pairs at 10.62 Å)", "energy_meV_per_magnetic_atom": -3.0}, {"order": "parallel spins", "energy_meV_per_magnetic_atom": 0}, {"order": "no moments", "energy_meV_per_magnetic_atom": 29}]}, "ground_state": {"method": "r²SCAN", "program": "dft", "energy_above_hull_meV_per_atom": 35}, "notes_on_the_results": {"notes": ["By their coarse meshes of k-points, the list's energies can be several meV off.", "The magnetic order is undecided, since the lowest states are too close to rank with confidence. The values are for one of them. Spins are parallel out to 9.80 Å, and opposed in all of the Zn–Zn pairs at 10.60 Å and in all at 11.12 Å. The spins form alternating (100) layers, 9.7 Å apart.", "This is the lowest state found from seven collinear starts. The list's distances and energies, per Zn, are from rougher runs with fewer k-points, on the structure relaxed from parallel spins. With the two compared states relaxed and with the full k-points, this state lies 3.5 meV per Zn below parallel spins."]}}